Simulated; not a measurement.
{"formula": "Cs2Cu3MnF12", "space_group": "R-3m", "property": "magnetic ground state among collinear orders", "method": {"name": "r²SCAN+U (U = 3 eV on Cu and 1.7 eV on Mn)", "program": "dft", "known_error": "On oxides and halides with a U in our tests, it told rightly whether a magnet has a net moment or is an antiferromagnet in 158 of 184, missed measured ordered moments by 0.3 μB on average, and gave an order to 10 of 11 that really have none. Its competing phases and elements may have used any of our builds. Put on one zero, their energies agreed within 0.13 meV per atom in nine of ten, but about one magnetic run in fifty ended in another state."}, "notes": ["The moments are spins alone, and a site's is that within a sphere whose radius is about 0.4 of its atom's shortest bond.", "A label such as F2 counts that element's sites, in the structure's order.", "In our tests on five chlorides and bromides, the gap in r²SCAN with a U was up to 1.5 eV too narrow. We have tested no fluoride, whose gap may be several eV too narrow.", "Where Cu is beyond divalent, the gap and the moments can be false: r²SCAN with a U gave both to LaCuO₃, whose films are paramagnetic metals (Wang et al., arXiv:2504.07369, 2025)."], "caution": "Some of these results are doubtful; see the notes after them.", "values": {"magnetic_order": "antiferromagnetic", "kind_of_order_is_decided_in_this_method": true, "net_moment_μB_per_formula_unit": 0.0, "site_moments_μB": {"Cu": [0.81, -0.81], "Mn": [2.53, -2.53], "F2": [0.09, -0.09, 0.0]}, "list_of_orders": [{"order": "the ground state's order (spins opposed in 1/3 of the Cu–Cu pairs at 3.52 Å and 5/6 of the Cu–Mn pairs at 3.84 Å)", "energy_meV_per_magnetic_atom": -8.9}, {"order": "spins opposed in 1/3 of the Cu–Cu pairs at 3.52 Å and 2/3 of the Cu–Mn pairs at 3.84 Å", "energy_meV_per_magnetic_atom": -8.5}, {"order": "spins opposed in 1/3 of the Cu–Cu pairs at 3.52 Å and 1/3 of the Cu–Mn pairs at 3.84 Å", "energy_meV_per_magnetic_atom": -7.5}, {"order": "Cu opposed to Mn (spins opposed in none of the Cu–Cu pairs at 3.52 Å and all of the Cu–Mn pairs at 3.84 Å)", "energy_meV_per_magnetic_atom": -2.2}, {"order": "parallel spins", "energy_meV_per_magnetic_atom": 0}]}, "structure": {"cell": {"a": 7.042, "c": 19.518}, "sites": [["Cs", "6c", 0, 0, 0.3842], ["Cu", "9d", 0.5, 0, 0.5], ["Mn", "3a", 0, 0, 0], ["F", "18h", 0.1226, 0.8774, 0.9473], ["F", "18h", 0.1307, 0.8693, 0.1897]], "relaxed_in": "r²SCAN+U (U = 3 eV on Cu and 1.7 eV on Mn)", "starting_structure": "a guess, made by putting other elements into another crystal's structure, and relaxing or resizing it with learned potentials"}, "ground_state": {"method": "r²SCAN+U", "program": "dft", "energy_above_hull_meV_per_atom": 0}, "notes_on_the_results": {"notes": ["By their coarse meshes of k-points, the list's energies can be several meV off.", "Spins are opposed in 1/3 of the Cu–Cu pairs at 3.52 Å and in 5/6 of the Cu–Mn pairs at 3.84 Å. The spins form (011) layers 1.0 Å apart, two up and two down.", "This is the lowest state found from eight collinear starts. The list's distances and energies, per Cu or Mn atom, are from rougher runs with fewer k-points, on the structure relaxed from parallel spins. With the two compared states relaxed and with the full k-points, this state lies 9.4 meV per Cu or Mn atom below parallel spins. The list leaves out further states, from −7.1 up.", "In its magnetic order, a distortion shifts atoms by up to 0.01 Å, which is averaged out in the structure that is given.", "The electrons with a U may settle in several states, and this is the lowest that a search found in this cell."]}}